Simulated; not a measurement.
{"formula": "Sr2CaAlSi2", "space_group": "Ibam", "property": "magnetic moments under pressure", "method": {"name": "r²SCAN, from cells of slightly less and more volume with the shape and atoms relaxed, at 0 K", "program": "dft", "known_error": "In our tests of r²SCAN on three strongly magnetic metals, the net moment's fall with pressure was within 12% of the measured one in two of them, but three times too small in YFe₂, and in 29 crystals whose d ln m/d ln V was 1 or more, another meta-GGA found no magnetic order in half, and typically differed by a factor of two in the rest."}, "caution": "Some of these results are doubtful; see the notes after them.", "values": {"log_moment_slope_with_log_volume": 0.9, "hydrostatic_bulk_modulus_GPa": 34.8}, "structure": {"cell": {"a": 7.472, "b": 13.761, "c": 6.649}, "sites": [["Sr", "8j", 0.1773, 0.3188, 0], ["Ca", "4a", 0, 0, 0.25], ["Al", "4b", 0.5, 0, 0.25], ["Si", "8j", 0.209, 0.5916, 0]], "relaxed_in": "r²SCAN", "starting_structure": "a calculated one from the Alexandria database"}, "ground_state": {"method": "r²SCAN", "program": "dft", "energy_above_hull_meV_per_atom": 122, "magnetic_order": "ferromagnetic", "kind_of_order_is_decided_in_this_method": false}, "notes_on_the_results": {"notes": ["With 2% less and more volume (steps of 0.02 in ln V), and the shape and atoms relaxed, in the same magnetic order, the pressure changes by +0.71 and −0.68 GPa, which is a bulk modulus of 34.8 GPa. Each 1% of volume changes a by 0.60%, b by 0.07% and c by 0.33%.", "The integral of the spin density's size, which is 0.13 μB per atom, changes by −1.43% when squeezed and by +2.17% when stretched, so d ln m/d ln V is 0.90. The net moment changes by −0.010 and +0.016 μB per formula unit.", "Its elastic constants didn't settle whether the structure is mechanically stable, and these results are for it with its symmetry kept.", "The remaining notes are on the crystal's structure and ground state.", "The magnetic order is undecided, since a rougher run with opposed spins, which are slight within the atomic spheres, ended near or below parallel spins and wasn't followed up. DFT often gives a metal weak moments that the real one lacks, so this one's may not be real."]}, "run_times": {"this_property": ["r²SCAN relaxation in a fixed cell, 8 runs (12 atoms, 256 k-points, spin-polarised): from 17 s (1 step) to 81 s (4 steps) on 16 vCPUs (Intel Xeon), summing to 6.0 min."]}}